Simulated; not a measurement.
{"formula": "SrCaAg2As2", "space_group": "P-3m1", "property": "band gap", "method": {"name": "HSE06, without phonons or spin–orbit coupling, but for the values that name the coupling", "program": "dft", "known_error": "In our tests on 80 compounds of Cu or Ag, HSE06 missed the measured gap by 0.35 eV on average, and was usually too narrow."}, "notes": ["The change that spin–orbit coupling makes to the gap is from HSE06 made self-consistent with it."], "structure": {"cell": {"a": 4.499, "c": 8.063}, "sites": [["Sr", "1a", 0, 0, 0], ["Ca", "1b", 0, 0, 0.5], ["Ag", "2d", "1/3", "2/3", 0.2707], ["As", "2d", "1/3", "2/3", 0.7408]], "relaxed_in": "r²SCAN", "starting_structure": "a calculated one from the Open Quantum Materials Database"}, "values": {"band_gap_eV": 0.34, "gap_type": "direct", "valence_top_at": "Γ", "conduction_bottom_at": "Γ", "least_direct_gap_eV": 0.34, "band_gap_with_spin_orbit_eV": 0.28, "least_direct_gap_with_spin_orbit_eV": 0.28}, "ground_state": {"method": "r²SCAN", "program": "dft", "energy_above_hull_meV_per_atom": 19, "band_gap_eV": 0.1, "magnetic_order": "none"}, "run_times": {"this_property": ["HSE06 single point (6 atoms, 144 k-points): 19 s on 16 vCPUs (AMD EPYC).", "HSE06 single point with band energies, 2 runs (6 atoms, 144 k-points, bands at 4 k-points): 28 to 35 s each on 16 vCPUs (AMD EPYC).", "r²SCAN+SOC single point with band energies (6 atoms, 243 k-points, with a search for the band edges over many further k-points): 9 s on 16 vCPUs (AMD EPYC).", "HSE06+SOC single point (6 atoms, 144 k-points): 2.3 min on 16 vCPUs (AMD EPYC).", "HSE06+SOC single point with band energies, 2 runs (6 atoms, 144 k-points, bands at 4 k-points): 2.6 to 3.4 min each on 16 vCPUs (AMD EPYC).", "Together these used 2.6 vCPU-hours."]}}